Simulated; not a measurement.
{"formula": "C28H24CoN4O10", "space_group": "P-1", "property": "relaxed structure and formation energy", "method": {"name": "r²SCAN+rVV10", "program": "dft", "known_error": "On molecular and organic crystals with hydrogen in our tests, none with a Hubbard U, it put 14 formation energies 0.1 eV per atom below their measured enthalpies, and made volumes 5% too small, on average. Its competing phases and elements may have used one too. Put on one zero, their energies agreed within 0.13 meV per atom in nine of ten, but about one magnetic run in fifty ended in another state."}, "notes": ["The hull is built from a list of measured and predicted phases of these elements, in the same method. Most of those were relaxed by a learned potential and then loosely by DFT, which in a few left the potential's cell as it was.", "In our tests the cohesive energies of 22 transition metals missed by 0.4 eV per atom on average, and a compound carries its elements' errors in proportion.", "The formation energy leaves out zero-point energy, which matters with so much hydrogen.", "An organic compound can lie far above the hull and still keep, since its bonds change only over high barriers.", "The groups are judged by their atoms' distances, and leave out bonds to metals.", "A label such as N1 counts that element's sites, in the structure's order.", "The formation energy is relative to N₂ molecules, H₂ molecules, ferromagnetic fcc Co (lower in r²SCAN+rVV10 than its usual form), graphite and O₂ molecules.", "Our list of phases has no other structure of this formula, so none was compared.", "Its gap is called direct or indirect in the zone of the magnetic cell, which is twice as large as the crystal's primitive cell and folds its bands.", "Without a U, the gap in r²SCAN+rVV10 of a compound with moments on an open d shell can be several times too narrow.", "r²SCAN+rVV10 can choose the wrong magnetic order, or give one to a crystal that really has none."], "structure": {"cell": {"a": 7.235, "b": 9.048, "c": 9.824, "alpha": 81.29, "beta": 81.98, "gamma": 77.67}, "sites": [["N", "2i", 0.1085, 0.6976, 0.1715], ["N", "2i", 0.3759, 0.3829, 0.8552], ["H", "2i", -0.0005, 0.3637, 0.3109], ["H", "2i", 0.08, 0.5113, 0.085], ["H", "2i", 0.0826, 0.7407, 0.5048], ["H", "2i", 0.0961, 0.1237, 0.179], ["H", "2i", 0.1573, 0.8692, 0.2684], ["H", "2i", 0.1741, 0.0215, 0.4384], ["H", "2i", 0.2349, 0.1756, 0.0476], ["H", "2i", 0.3364, 0.1814, 0.799], ["H", "2i", 0.4198, 0.5898, 0.8965], ["H", "2i", 0.4185, 0.2556, 0.5495], ["H", "2i", 0.4346, 0.0696, 0.2548], ["H", "2i", 0.5118, 0.6785, 0.6518], ["Co", "1a", 0, 0, 0], ["C", "2i", 0.0258, 0.5399, 0.4318], ["C", "2i", 0.0308, 0.4758, 0.3096], ["C", "2i", 0.0745, 0.6841, 0.4166], ["C", "2i", 0.0712, 0.5555, 0.1823], ["C", "2i", 0.1165, 0.7593, 0.2875], ["C", "2i", 0.1944, 0.9435, 0.7127], ["C", "2i", 0.3174, 0.011, 0.4648], ["C", "2i", 0.3538, 0.9707, 0.6029], ["C", "2i", 0.3777, 0.2895, 0.7588], ["C", "2i", 0.424, 0.5215, 0.8143], ["C", "2i", 0.4234, 0.3346, 0.6205], ["C", "2i", 0.4736, 0.5677, 0.6767], ["C", "2i", 0.4627, 0.04, 0.3623], ["C", "2i", 0.4741, 0.476, 0.5736], ["O", "2i", 0.0743, 0.8734, 0.6854], ["O", "2i", 0.1384, 0.7736, 0.0489], ["O", "2i", 0.1845, 0.0877, 0.0989], ["O", "2i", 0.1908, -0.0016, 0.8243], ["O", "2i", 0.3252, 0.3422, 0.9851]], "relaxed_in": "r²SCAN+rVV10", "before_relaxation": {"source": "a measured one from the Crystallography Open Database", "space_group": "P-1", "cell": {"a": 7.388, "b": 9.179, "c": 9.805, "alpha": 81.31, "beta": 82.2, "gamma": 79.3}, "sites": [["N", "2i", 0.1099, 0.7032, 0.1744], ["N", "2i", 0.3716, 0.3884, 0.8558], ["H", "2i", 0.0075, 0.3855, 0.3113], ["H", "2i", 0.0754, 0.5219, 0.1012], ["H", "2i", 0.0751, 0.7273, 0.4993], ["H", "2i", 0.105, 0.126, 0.1676], ["H", "2i", 0.1472, 0.8561, 0.2858], ["H", "2i", 0.203, 0.023, 0.4383], ["H", "2i", 0.219, 0.1689, 0.055], ["H", "2i", 0.3534, 0.198, 0.7909], ["H", "2i", 0.4102, 0.592, 0.8777], ["H", "2i", 0.4313, 0.2689, 0.5606], ["H", "2i", 0.4451, 0.0655, 0.2692], ["H", "2i", 0.4958, 0.6649, 0.6496], ["Co", "1a", 0, 0, 0], ["C", "2i", 0.0255, 0.542, 0.4318], ["C", "2i", 0.0316, 0.4819, 0.3082], ["C", "2i", 0.0725, 0.6844, 0.4196], ["C", "2i", 0.0729, 0.5635, 0.1824], ["C", "2i", 0.1148, 0.762, 0.2917], ["C", "2i", 0.1942, 0.9469, 0.7111], ["C", "2i", 0.3222, 0.0135, 0.4631], ["C", "2i", 0.3539, 0.9731, 0.6019], ["C", "2i", 0.3804, 0.2935, 0.7615], ["C", "2i", 0.415, 0.5265, 0.8131], ["C", "2i", 0.4285, 0.3359, 0.6234], ["C", "2i", 0.4655, 0.57, 0.6762], ["C", "2i", 0.4672, 0.0395, 0.3616], ["C", "2i", 0.4735, 0.477, 0.5743], ["O", "2i", 0.0778, 0.8762, 0.683], ["O", "2i", 0.1433, 0.7809, 0.0518], ["O", "2i", 0.1765, 0.094, 0.0989], ["O", "2i", 0.1891, 0.0036, 0.8214], ["O", "2i", 0.3186, 0.3487, 0.9872]]}}, "values": {"formation_energy_eV_per_atom": -0.235, "energy_above_hull_meV_per_atom": 295, "cohesive_energy_eV_per_atom": 5.08, "band_gap_eV": 1.14, "gap_is_direct": true, "least_direct_gap_eV": 1.14, "density_g_per_cm3": 1.71, "volume_Å3_per_atom": 9.21, "magnetic_order": "antiferromagnetic", "kind_of_order_is_decided_in_this_method": true, "net_moment_μB_per_formula_unit": 0.0, "covalent_groups_of_non_metals_per_formula_unit": {"C10H8N2O2": 2, "H2O": 2, "C8H4O4": 1}, "dimensions_of_bonding": 2, "is_polar": false, "nearest_neighbours_Å": {"H–O": 0.99, "H–C": 1.08, "C–O": 1.26, "N–O": 1.3, "C–C": 1.37, "Co–O": 2.05}, "neighbours": {"N1 and N2": "1 O at 1.30 to 1.31 Å and 2 C at 1.36 Å", "H1, H2, H3, H5, H6, H8, H9, H10, H11 and H12": "1 C at 1.08 to 1.09 Å", "H4": "1 O at 0.99 Å, facing 1 O at 1.68 Å (O–H···O 160°)", "H7": "1 O at 0.99 Å, facing 1 O at 1.76 Å (O–H···O 170°)", "Co": "6 O (2 at 2.05 and 4 at 2.10 Å) [CoO₆ octahedron, angles 85 to 95°]", "C1, C8 and C14": "3 C at 1.40 to 1.50 Å", "C2, C3, C7, C11, C12 and C13": "1 H at 1.08 to 1.09 Å and 2 C at 1.37 to 1.40 Å (C–C–C 120 to 122°)", "C4, C5, C9 and C10": "1 H at 1.08 Å, 1 N at 1.36 Å and 1 C at 1.37 Å (N–C–C 121°)", "C6": "2 O at 1.26 and 1.27 Å (126° apart) and 1 C at 1.50 Å", "O1": "1 C at 1.26 Å", "O2": "1 N at 1.31 Å and 1 Co at 2.10 Å (N–O–Co 122°)", "O3": "2 H at 0.99 Å (108° apart) and 1 Co at 2.10 Å", "O4": "1 C at 1.27 Å and 1 Co at 2.05 Å (C–O–Co 131°)", "O5": "1 N at 1.30 Å"}, "lowest_mixture_of_other_formulas": [{"formula": "(NH4)2CO3·H2O", "space_group": "Pnma", "share_of_atoms": 0.507, "formation_energy_eV_per_atom": -0.855, "structure_is_from": "OQMD"}, {"formula": "C", "share_of_atoms": 0.388}, {"formula": "H2O", "space_group": "R-3", "share_of_atoms": 0.09, "formation_energy_eV_per_atom": -1.067, "structure_is_from": "the Materials Project"}, {"formula": "Co", "share_of_atoms": 0.015}], "energy_above_that_mixture_meV_per_atom": 295}, "measured": ["Measured at an unlisted temperature: a = 7.388 Å, b = 9.179 Å, c = 9.805 Å, α = 81.31°, β = 82.20° and γ = 79.30° (Ge and Song, Acta Crystallographica E, 2012; COD 2236353). The relaxed volume is 3.9% smaller. In the measured cell, the relaxed fractional coordinates put every atom but H within 0.10 Å of its measured place, and every H within 0.22 Å. A measured place of H is often rough, above all where it was found with X-rays, which hardly see H and put it too near the atom that it is bonded to."], "notes_on_the_results": {"notes": ["DFT reaches this structure both by itself and after a learned potential has taken the relaxation's first steps. No distortion of lower symmetry was looked for, except any that an order of spins or orbitals brings, so the crystal may be unstable against one.", "The strongest bonds, judged by their lengths, form layers and separate C₁₀H₈O₂N₂ groups, and the shortest contact between those is H–O at 1.76 Å. Between atoms other than H it is O–O at 2.74 Å."]}, "run_times": {"relaxation_and_ground_state": ["The learned potential PET-OMat, first guess at the structure, which DFT may not use (67 atoms): 50 s on 4 vCPUs (AMD EPYC).", "r²SCAN+rVV10 single point, 16 runs: from 11 s (67 atoms, 18 k-points, light settings) to 40 s (134 atoms, 12 k-points, spin-polarised, light settings) on 16 vCPUs (AMD EPYC), summing to 6.8 min.", "r²SCAN+rVV10 relaxation, 9 runs: from 37 s (67 atoms, 18 k-points, spin-polarised, 3 steps) to 2.1 min (67 atoms, 18 k-points, spin-polarised, 13 steps) on 16 vCPUs (AMD EPYC), summing to 11 min.", "r²SCAN+rVV10 relaxation (134 atoms, 36 k-points, spin-polarised, 3 steps): 22 min on 32 vCPUs (AMD EPYC).", "r²SCAN+rVV10 single point (134 atoms, 36 k-points, spin-polarised): 10 min on 32 vCPUs (AMD EPYC).", "r²SCAN+rVV10 single point with band energies, 2 runs (134 atoms, 36 k-points, spin-polarised): 3.4 min (bands at 38 k-points) and 4.1 min (bands at 53 k-points) on 16 vCPUs (AMD EPYC).", "Together these used 24 vCPU-hours."]}}